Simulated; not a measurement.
{"formula": "Ge3SiO8", "space_group": "P3_221", "property": "point defect", "of": {"defect": "P on Si's site"}, "method": {"name": "HSE06 supercell at one k-point, with the atoms relaxed from where r²SCAN left them after a search in PBEsol, and corrected for its size, with r²SCAN's changes of energy in a larger supercell of 144 atoms", "program": "VASP 6.6.1, with our DFT code for the band gap and the permittivities, and pydefect 0.10.1 for the correction", "known_error": "Twenty donors' levels were 0.13 eV from measured ones on average, but the eight deeper than 0.1 eV were 0.3 off and the worst 1.2; those tests had no larger supercell and no relaxation in the hybrid."}, "notes": ["Charges from +1 to −1 were calculated, in a supercell of 72 atoms whose images lie 9.9 Å apart. There, at one mean-value k-point, away from Γ, VASP relaxed twelve defect structures with PBEsol, and then, with r²SCAN, the best at each charge that the defect held. A relaxation stops, often at its first step in the second functional, once it is predicted to gain under 4 meV more in the first or 8 meV in the second, and that gain is counted. One that runs out of steps may have up to 50 meV left. The size correction (after Kumagai and Oba) uses a static permittivity of 5.5 to 5.7 by axis.", "Only the nearest neighbours are listed, so longer bonds may be left out.", "The remaining notes are on the crystal's structure and ground state.", "The gap in r²SCAN is typically 20 to 30% too narrow, by our tests."], "caution": "Some of these results are doubtful; see the notes after them.", "values": {"host_band_gap_eV": 5.94, "stable_charges": null, "transition_levels": [{"charges": "+1/-1", "above_valence_band_eV": null, "below_conduction_band_eV": null}]}, "structure": {"cell": {"a": 9.944, "c": 5.6}, "sites": [["Ge", "3a", 0.2703, 0, "2/3"], ["Ge", "6c", 0.2274, 0.73, 0.0142], ["Si", "3a", 0.7774, 0, "2/3"], ["O", "6c", 0.0523, 0.7101, 0.109], ["O", "6c", 0.0579, 0.1987, 0.0944], ["O", "6c", 0.1476, 0.4494, 0.4339], ["O", "6c", 0.1943, 0.5485, 0.9233]], "relaxed_in": "r²SCAN", "starting_structure": "an ordered model of a disordered alloy, made by putting other elements into a structure from the Materials Project or the Crystallography Open Database and relaxing it with the learned potential PET-OMat"}, "ground_state": {"method": "r²SCAN", "program": "our DFT code", "energy_above_hull_meV_per_atom": 51, "magnetic_order": "none"}, "notes_on_the_results": {"notes": ["VASP then relaxed the perfect cell and three of the defect's structures in HSE06, on the same lattice. The perfect cell's atoms moved by up to 0.02 Å, which gained 0.06 eV, and the defect's structures were given the same moves beforehand. The valence-band top is the perfect cell's highest level, moved by r²SCAN's step from its k-point to the true top. The gap of 5.94 eV is HSE06's by our DFT code on r²SCAN's structure, plus the 0.09 eV by which relaxing widened it at the cell's k-point.", "With r²SCAN, VASP also relaxed the states that are stable or nearly so in a larger supercell, of 144 atoms whose images lie 11.4 Å apart, and corrected them likewise. That changed their energies by −0.01 eV at +1, +0.05 eV at 0 and +0.03 eV at −1. HSE06 wasn't run in that cell, and its energies at those charges are given the same changes.", "As the Fermi level rises through the gap, the defect's charge seems to go from +1 to −1. (+1/−1) isn't settled: at a charge of 0, the study in r²SCAN, with self-interaction taken out, traps its electron, and the hybrid binds it less than that study does, and by under 0.6 eV if at all, starting from a structure from that study. Whatever that state's energy, the charges +1 and −1 cross 5.51 eV above the valence-band top and 0.43 eV below the conduction-band bottom, so the donor level is at least that deep. The charge of −1 may not be stable at all, since the state at a charge of 0 may lie lower.", "Counting from the valence-band top, the study from r²SCAN's energies, in HSE06's gap of 5.85 eV on r²SCAN's structure, has (+1/0) at 4.92 eV. That study's energy at a charge of 0 isn't plain r²SCAN's, whose self-interaction tends to spread a carrier. The trapped electron's energy is taken from its orbital, as calculated in the same structure without that carrier.", "At a charge of +1, it has 4 O at 1.53 Å, where Si had 4 O at 1.62 Å. At a charge of −1, it has 4 O at 1.58 to 1.61 Å, where Si had 4 O at 1.62 Å, and lies 0.3 Å off the site, and one O atom has moved 1.1 Å off its site.", "The defect's own relaxation in HSE06 gained 0.01 eV at +1 and 0.03 eV at −1. With self-interaction taken out, the study in r²SCAN traps an electron 0.93 eV from the conduction-band bottom, at a charge of 0. Methods can differ by half an eV or more on such a carrier, even on one structure.", "At a charge of −1 at least one starting structure didn't settle, or rearranged the whole cell, and is left out.", "These further numbers aren't settled. A state at a charge of 0 isn't counted, since a carrier is bound less than in r²SCAN with its self-interaction taken out. If it is counted, then by HSE06's own states, at +1, 0 and −1, the metastable (+1/0) lies 0.25 eV below the conduction-band bottom.", "No starting structure put a second electron into the first one's distortion, so a state with two may lie lower than any here, which would deepen its level or add one.", "HSE06 often makes so wide a gap too narrow, by a few tenths of an eV or, in the widest, by over 2 eV, so levels may lie further from one edge or both than is given, and one just inside the true gap may be missed."]}, "run_times": {"this_property": ["Our DFT code, r²SCAN single point (36 atoms, 36 k-points): 34 s on 4 vCPUs (Intel Xeon 6975P-C).", "Our DFT code, HSE06 single point with band energies (36 atoms, 16 k-points, bands at 2 k-points): 92 s on 16 vCPUs (AMD EPYC).", "Our DFT code, r²SCAN single point with band energies (36 atoms, 36 k-points, bands at 4 k-points): 26 s on 4 vCPUs (AMD EPYC).", "Our DFT code, r²SCAN DFPT Γ-point phonons, permittivity and Born charges with their ground state (36 atoms, 36 k-points, further k-points of its own for the field's response): 3.3 min on 16 vCPUs (AMD EPYC).", "pydefect, finite-size charge corrections, 20 runs: 2 to 3 s each on 4 vCPUs (AMD EPYC), summing to 49 s.", "Its runs, timed or not, include those on the perfect crystal, and the semilocal search for the defect's structures."]}}